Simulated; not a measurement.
{"formula": "NbRuP", "space_group": "Pnma", "property": "Seebeck coefficient against doping and temperature", "of": {"carriers": "holes"}, "method": {"name": "Boltzmann equation at a constant relaxation time, on HSE06's bands with spin–orbit coupling, as our own script fitted them to its levels and r²SCAN's", "program": "The DFT code and BoltzTraP2 26.3.1", "known_error": "In our tests on five undoped semimetals at 300 K, it had the wrong sign in two, and missed the measured coefficients by 8 to 79 μV/K, while it gave another, Fe₂VAl, a false gap of about 1 eV. In later tests with the DFT code on ScAs and WSi₂, whose bands overlap by over 1 eV, it had the right signs, and missed their small coefficients by up to 7 μV/K. Our only test on a doped crystal whose bands overlap by over 0.1 eV in r²SCAN was Cu₃SbSe₄, which is really a semiconductor, and there it missed measured coefficients by up to 370 μV/K."}, "notes": ["BoltzTraP2 interpolated the bands from 755 k-points that symmetry leaves distinct, and misses further points near the edges by about 3 meV.", "Each mass is that of one parabolic band with as many holes and the same conductivity or Seebeck coefficient. Those are of the holes alone, and count the undoped crystal's own among them.", "The values without an axis are for grains of all orientations side by side.", "While one sign of carrier conducts, the coefficient depends on how the relaxation time changes with energy, and not on its length. The second set of values has scattering in proportion to the density of states, which in doped crystals missed measurements by more, nearly always falling short, and sometimes had the wrong sign. Among undoped semimetals it had the measured sign in CoSi, NbP, NbAs, TaAs and ScAs, but on r²SCAN's bands not in Fe₂VAl.", "Doping only moves the Fermi level in the static crystal's bands, which is crude at 10²¹ per cm³. Phonon drag and polarons are left out, and whether the crystal can be so doped or so heated isn't calculated."], "caution": "Some of these results are doubtful; see the notes after them.", "values": {"net_doping_per_cm3": [1e+18, 1e+19, 1e+20, 1e+21], "seebeck_coefficient_microvolt_per_K": {"300 K": [-4, -4, -4, -2], "600 K": [-6, -6, -5, 1], "900 K": [-4, -4, -4, 4]}, "seebeck_coefficient_with_scattering_by_density_of_states_microvolt_per_K": {"300 K": [-6, -6, -7, -15], "600 K": [-11, -11, -12, -17], "900 K": [-9, -9, -10, -15]}, "seebeck_coefficient_by_axis_microvolt_per_K": {"a": {"300 K": [-16, -16, -16, -18], "600 K": [-25, -25, -26, -23], "900 K": [-26, -26, -26, -23]}, "b": {"300 K": [0, 0, 0, 0], "600 K": [-1, -1, -1, 4], "900 K": [-2, -2, -2, 6]}, "c": {"300 K": [9, 9, 9, 14], "600 K": [19, 19, 20, 26], "900 K": [26, 27, 28, 36]}}, "conductivity_over_relaxation_time_1e18_per_ohm_m_s": {"300 K": [81, 81, 81, 79], "600 K": [82, 82, 82, 81], "900 K": [84, 84, 84, 83]}, "conductivity_over_relaxation_time_by_axis_1e18_per_ohm_m_s": {"a": {"300 K": [91, 91, 89, 74], "600 K": [91, 91, 90, 78], "900 K": [92, 91, 91, 82]}, "b": {"300 K": [100, 100, 100, 100], "600 K": [100, 100, 100, 100], "900 K": [100, 100, 100, 100]}, "c": {"300 K": [53, 53, 53, 61], "600 K": [54, 54, 55, 62], "900 K": [57, 57, 57, 64]}}, "undoped_seebeck_coefficient_microvolt_per_K": {"300 K": -4, "600 K": -6, "900 K": -4}, "undoped_seebeck_coefficient_with_scattering_by_density_of_states_microvolt_per_K": {"300 K": -6, "600 K": -11, "900 K": -9}, "undoped_seebeck_coefficient_by_axis_microvolt_per_K": {"a": {"300 K": -16, "600 K": -25, "900 K": -26}, "b": {"300 K": 0, "600 K": -1, "900 K": -2}, "c": {"300 K": 9, "600 K": 19, "900 K": 26}}, "undoped_conductivity_over_relaxation_time_1e18_per_ohm_m_s": {"300 K": 81, "600 K": 82, "900 K": 84}, "undoped_conductivity_over_relaxation_time_by_axis_1e18_per_ohm_m_s": {"a": {"300 K": 91, "600 K": 91, "900 K": 92}, "b": {"300 K": 100, "600 K": 100, "900 K": 100}, "c": {"300 K": 53, "600 K": 54, "900 K": 57}}, "undoped_carriers_of_each_sign_per_cm3": {"300 K": 7.3e+20, "600 K": 8.1e+20, "900 K": 9.6e+20}, "fermi_level_below_the_valence_band_top_eV": {"300 K": [0.22, 0.22, 0.23, 0.31], "600 K": [0.22, 0.22, 0.23, 0.3], "900 K": [0.22, 0.22, 0.23, 0.3]}, "conductivity_mass_in_electron_masses": {"300 K": [0.61, 0.61, 0.62, 0.73], "600 K": [0.66, 0.66, 0.67, 0.77], "900 K": [0.74, 0.75, 0.75, 0.85]}, "seebeck_mass_in_electron_masses": {"300 K": [1.1, 1.1, 1.1, 1.3], "600 K": [1.2, 1.2, 1.2, 1.3], "900 K": [1.2, 1.2, 1.2, 1.3]}, "highest_power_factor_over_relaxation_time_1e10_W_per_m_K2_s": {"600 K": 0.0036, "900 K": 0.14}, "doping_at_that_power_factor_per_cm3": {"600 K": 1e+21, "900 K": 1e+21}, "seebeck_coefficient_at_that_power_factor_microvolt_per_K": {"600 K": 1, "900 K": 4}, "overlap_of_these_bands_eV": 0.43}, "structure": {"cell": {"a": 6.344, "b": 3.718, "c": 7.166}, "sites": [["Nb", "4c", 0.0241, 0.25, 0.172], ["Ru", "4c", 0.1449, 0.25, 0.5625], ["P", "4c", 0.27, 0.25, 0.8758]], "relaxed_in": "r²SCAN", "starting_structure": "a calculated one from the Materials Project"}, "ground_state": {"method": "r²SCAN", "program": "dft", "energy_above_hull_meV_per_atom": 0, "magnetic_order": "none"}, "notes_on_the_results": {"notes": ["The bands are r²SCAN's, corrected by a fit to HSE06's own levels at 66 k-points. Near the edges the fit misses a point that is left out of it by about 21 meV, on average.", "The bands have an overlap of 0.43 eV, against an overlap of 0.36 eV in r²SCAN with spin–orbit coupling. A narrow gap or an overlap can change much with the method, and these results with it.", "Within 0.3 eV of their top, the valence bands have maxima at a point near k = (0.18, 0.16, 0) (4 valleys) and at a point near k = (0, 0, 0.3) (2 valleys, 0.28 eV lower). Here k is in the reciprocal axes of the conventional cell. Valleys with a barrier of under 15 meV between them count as one.", "If the real crystal has a gap, even HSE06 may leave it too narrow or closed, since the structure was relaxed without one, which can move the bonds that set it.", "The undoped crystal's own electrons and holes change the coefficient by 10 μV/K or more up to 10²¹ per cm³ at 300 K, up to 10²¹ at 600 K and up to 10²¹ at 900 K, and the second set's often at heavier doping and lower temperature too. Those values, of which some even have their sign reversed, hang on the overlap, and on giving electrons and holes the same relaxation time.", "The undoped values hang on the overlap, and the coefficient above all on the assumption that electrons and holes have the same relaxation time.", "The highest power factor is sought among the dopings of 10¹⁷ to 10²¹ per cm³ that give the coefficient the carriers' own sign, and leave the Fermi level within 0.5 eV of the overlap. At 600 and 900 K it is still rising at one of those limits. At 300 K there is no such doping. At 600 and 900 K its coefficient is under 100 μV/K in size, so the carriers' own conduction of heat would leave a poor thermoelectric."]}, "run_times": {"this_property": ["r²SCAN+SOC single point with band energies, 14 runs (12 atoms, 320 k-points): from 20 s (bands at 4 k-points) to 37 s (bands at 87 k-points) on 16 vCPUs (AMD EPYC), summing to 7.1 min.", "Gaussian-process model of a hybrid's correction to the bands, 5 runs: 2 to 3 s each on 4 vCPUs (Intel Xeon), summing to 14 s.", "HSE06+SOC single point with band energies, 5 runs (12 atoms, 45 k-points, light settings): from 6.3 min (bands at 9 k-points) to 11 min (bands at 12 k-points) on 16 vCPUs (AMD EPYC), summing to 42 min.", "BoltzTraP2, band interpolation and Boltzmann transport (12 atoms, 14 bands, 755 irreducible k-points): 24 s on 4 vCPUs (Intel Xeon).", "BoltzTraP2, band interpolation and search for valleys (12 atoms, 14 bands, 755 irreducible k-points): 18 s on 4 vCPUs (Intel Xeon).", "Together these used 13 vCPU-hours."]}}